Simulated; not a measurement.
{"formula": "GaTe", "space_group": "C2/m", "property": "sound speeds, the Debye temperature, and rough estimates of the thermal conductivity", "method": {"name": "Christoffel's equation for sound, starting from the crystal as relaxed in optB88-vdW", "program": "VASP 6.6.1", "run_in": "optB88-vdW", "by_quantity": ["Debye temperature, longitudinal speed of sound, transverse speed of sound: optB88-vdW, from the elastic constants"], "in_general": "The elastic constants, from strained cells in the ground state's own method, give the speeds and the Debye temperature. Cahill's model gives the conductivity of a glass, and Slack's formula a rough one for the crystal, with no scattering calculated and the anharmonicity guessed from Poisson's ratio. In our test on 51 measured crystals, with r²SCAN's elastic constants, Slack's was typically off by a factor of 2.6, either way. The ground state's own program gives the stresses. Our own scripts fit the elastic constants to them, and apply the published formulas."}, "structure": {"cell": {"a": 17.569, "b": 4.155, "c": 10.579, "beta": 103.84}, "sites": [["Ga", "4i", 0.0632, 0, 0.082], ["Ga", "4i", 0.2598, 0, 0.7011], ["Ga", "4i", 0.3639, 0, 0.5819], ["Te", "4i", 0.0385, 0, 0.3279], ["Te", "4i", 0.3416, 0, 0.3212], ["Te", "4i", 0.3431, 0, 0.9516]], "relaxed_in": "optB88-vdW", "starting_structure": "a measured one from the Crystallography Open Database"}, "values": {"longitudinal_sound_speed_of_a_polycrystal_in_km/s": 2.83, "shear_sound_speed_of_a_polycrystal_in_km/s": 1.64, "Debye_mean_of_the_sound_speeds_in_km/s": 1.74, "highest_sound_speed_in_any_direction_in_km/s": 3.61, "lowest_sound_speed_in_any_direction_in_km/s": 1.13, "acoustic_impedance_of_a_polycrystal_in_MRayl": 14.8, "Debye_temperature_from_the_elastic_constants_in_K": 165, "least_lattice_thermal_conductivity_at_300_K_by_Cahill's_model_in_W/(m_K)": 0.34, "lattice_thermal_conductivity_at_300_K_by_Slack's_formula_in_W/(m_K)": 1.3}, "notes_on_the_results": {"notes": ["Sound, from the elastic constants by VASP's optB88-vdW: in a polycrystal 2.83 km/s lengthwise and 1.64 in shear, from a bulk modulus of 23.1 GPa, a shear modulus of 14.2 GPa and a density of 5.24 g/cm³. Its acoustic impedance is 14.8 MRayl.", "The three waves' speeds in km/s are 2.47, 1.91 and 1.35 along a; 3.61, 2.13 and 1.13 along b; 3.24, 1.35 and 1.25 along c. Over all directions they range from 1.13 to 3.61.", "Debye temperature: 165 K, from a mean speed of 1.74 km/s, which is over the single crystal's directions and weights the slowest waves most.", "Cahill's model gives 0.34 W/(m K) at 300 K for the conductivity that its lattice would have as a glass, which is roughly the least that it could have.", "Slack's formula gives 1.3 W/(m K) at 300 K, for 12 atoms in the primitive cell and a Grüneisen parameter of 1.48, which is only guessed from Poisson's ratio, 0.25. No scattering of phonons was calculated."]}, "run_times": {"this_calculation": ["The learned potential PET-OMat, finite-difference Hessian to precondition DFT's relaxation, 9 runs (12 atoms): 10 to 12 s each on 4 vCPUs (AMD EPYC), summing to 1.7 min.", "VASP, optB88-vdW relaxation in a fixed cell for the elastic constants, 9 runs (12 atoms, 144 k-points): from 6.0 min to 11 min (both of those: 3 steps) on 16 vCPUs, summing to 82 min.", "VASP, optB88-vdW single point for the elastic constants (12 atoms, 144 k-points): 4.0 min on 16 vCPUs (AMD EPYC).", "Together these used 23 vCPU-hours."]}}